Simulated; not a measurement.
{"formula": "V3PtC", "space_group": "Pm-3m", "property": "plasma frequency and Fermi velocity", "method": {"name": "r²SCAN", "program": "The DFT code and BoltzTraP2 26.3.1", "known_error": "In our tests on 28 metals, its plasma frequencies missed the measured ones by 13% in the median and were mostly too high, most of all in the magnets Fe and FeSn, at 1.7 and 2.6 times the measured."}, "notes": ["BoltzTraP2 interpolated the bands from 1014 irreducible k-points. The sums over the Fermi surface are at 300 K, without spin–orbit coupling, averaged over magnetic domains. The plasma frequency is Drude's, unscreened. All electrons are taken to have one mean free path λ, which isn't calculated. Correlations that make electrons heavier are left out.", "These are the figures of the magnetic order that is given, and can change much with that order.", "The remaining notes are on the crystal's structure and ground state.", "r²SCAN can give a metal moments that are too large, or that the real one lacks, and can choose the wrong order."], "caution": "The crystal's structure or ground state is in some doubt; see the notes after the results.", "structure": {"cell": {"a": 3.963}, "sites": [["V", "3c", 0, 0.5, 0.5], ["Pt", "1a", 0, 0, 0], ["C", "1b", 0.5, 0.5, 0.5]], "relaxed_in": "r²SCAN", "starting_structure": "a calculated one from the Alexandria database"}, "values": {"plasma_frequency_eV": 2.88, "rms_fermi_velocity_1e5_m_per_s": 2.6, "resistivity_times_mean_free_path_1e-16_ohm_m2": 16.5}, "ground_state": {"method": "r²SCAN", "program": "dft", "energy_above_hull_meV_per_atom": 70, "magnetic_order": "antiferromagnetic"}, "notes_on_the_results": {"notes": ["On their own k-mesh, these sums have 0.59 states per eV and atom at the Fermi level.", "The remaining notes are on the crystal's structure and ground state.", "In its magnetic order, a distortion shifts atoms by up to 0.02 Å, which is averaged out in the structure that is given."]}, "run_times": {"this_property": ["r²SCAN single point with band energies, 8 runs (10 atoms, 1,024 k-points, spin-polarised): from 21 s (bands at 72 k-points) to 2.0 min (bands at 320 k-points) on 16 vCPUs, summing to 5.8 min.", "BoltzTraP2, band interpolation and Boltzmann transport, 4 runs (10 atoms, 12 bands): from 5 s (72 irreducible k-points) to 12 s (1,014 irreducible k-points) on 4 vCPUs (AMD EPYC), summing to 28 s.", "Together these used 95 vCPU-minutes."]}}